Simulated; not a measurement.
{"formula": "Pd9Au2Bi4", "space_group": "P-3m1", "property": "plasma frequency and Fermi velocity", "method": {"name": "r²SCAN", "program": "The DFT code and BoltzTraP2 26.3.1", "known_error": "In our tests on 28 metals, its plasma frequencies missed the measured ones by 13% in the median and were mostly too high, most of all in the magnets Fe and FeSn, at 1.7 and 2.6 times the measured."}, "notes": ["BoltzTraP2 interpolated the bands from 553 irreducible k-points. The sums over the Fermi surface are at 300 K, without spin–orbit coupling. The plasma frequency is Drude's, unscreened. All electrons are taken to have one mean free path λ, which isn't calculated. Correlations that make electrons heavier are left out."], "structure": {"cell": {"a": 4.647, "c": 14.721}, "sites": [["Pd", "1a", 0, 0, 0], ["Pd", "2c", 0, 0, 0.1979], ["Pd", "2c", 0, 0, 0.4026], ["Pd", "2d", "1/3", "2/3", 0.074], ["Pd", "2d", "1/3", "2/3", 0.4612], ["Au", "2d", "1/3", "2/3", 0.2661], ["Bi", "2d", "1/3", "2/3", 0.6427], ["Bi", "2d", "1/3", "2/3", 0.8845]], "relaxed_in": "r²SCAN", "starting_structure": "a calculated one from the Alexandria database"}, "values": {"plasma_frequency_eV": 4.73, "rms_fermi_velocity_1e5_m_per_s": 7.2, "resistivity_times_mean_free_path_1e-16_ohm_m2": 16.3, "lowest_plasma_frequency_eV": 3.4, "highest_plasma_frequency_eV": 5.27, "resistivity_times_mean_free_path_along_best_axis_1e-16_ohm_m2": 13.1, "resistivity_times_mean_free_path_along_worst_axis_1e-16_ohm_m2": 32.0}, "ground_state": {"method": "r²SCAN", "program": "dft", "energy_above_hull_meV_per_atom": 58, "magnetic_order": "none"}, "notes_on_the_results": {"notes": ["The plasma frequency is 5.27 eV in the ab plane and 3.40 along c, with a root mean square of 4.73. On their own k-mesh, these sums have 0.30 states per eV and atom at the Fermi level.", "The resistivity times λ is 13.1 × 10⁻¹⁶ Ω m² in the ab plane and 32.0 along c, with a harmonic mean of 16.3."]}, "run_times": {"this_property": ["r²SCAN single point with band energies, 7 runs (15 atoms, 225 k-points): from 18 s (bands at 99 k-points) to 96 s (bands at 320 k-points) on 16 vCPUs, summing to 5.3 min.", "BoltzTraP2, band interpolation and Boltzmann transport, 4 runs (15 atoms, 8 bands): from 5 s (50 irreducible k-points) to 6 s (553 irreducible k-points) on 4 vCPUs (Intel Xeon), summing to 22 s.", "Together these used 87 vCPU-minutes."]}}